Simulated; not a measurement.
{"property": "how strain changes a hop's barrier", "host": "fcc Al", "formula": "Al", "defect": "a vacancy of Al", "symbol": "v_Al", "method": "Plane-wave PAW DFT, in a supercell of 108 sites with 6×6×6 k-points, Methfessel–Paxton smearing of 0.2 eV and the defect's own symmetry, at 0 K and without vibrations, dispersion or spin–orbit coupling. The hop is a nearest neighbour's into the vacancy, and no other path was searched. PBEsol relaxed the atoms to 0.005 eV/Å without strain, and to 0.01 at each strain of the series. The saddle, to twice those forces, came from a minimum-mode search on 2×2×2 k-points that tested its curvature and order once but not its ends, and was mostly followed by relaxations across that mode and our own Newton steps along it. r²SCAN and RPBE each moved the atoms again, without strain. Each method has its own lattice and elastic constants, and its cutoff's middle is 390 eV in PBEsol, 450 eV in r²SCAN and 390 eV in RPBE. Each relaxed cell was searched for lower electronic states of that symmetry. A strained one starts from the unstrained structure and magnetic order, so another form may come lower under strain. Dipoles come from the stress less the perfect supercell's, averaged over the defect's own symmetry.", "known_error": "This kind missed its check against measurements. The main methods missed five measured migration volumes, all small and four of them in metals, by 93% of their mean size on average, and one in its sign. PBEsol came within 15% on average of ten activation volumes of diffusion in Cu, Ag, Au and Al, but those are mostly the vacancy's formation. Five interstitials' anisotropies at rest in bcc metals came within 4% on average, though four were measured only as one range. No compound or saddle's anisotropy was checked. The k-mesh suits the barrier and the migration volume, in which its error mostly cancels, but is coarse for each state's own relaxation volume and dipole. ", "definitions": "Strain and stress are positive in tension. The conventional cell's a lies along x and its b in the plane of x and y, and tensors are listed as xx, yy, zz, yz, xz and xy. The elastic dipole is minus the formation energy's slope in the strain, with the atoms' chemical potentials fixed. The relaxation volume is that energy's slope in the pressure, where 1 Å³ is 6.24 meV/GPa. It's the crystal's change of volume at a fixed number of sites. An atom's listed neighbours are only its nearest, and may leave out bonds that are over about a tenth longer. So these volumes and the series leave out the new site that a vacancy's atom may take elsewhere, which its formation volume and enthalpy would include. The barrier is the saddle's energy over the lowest form's, which needn't lie beside it, and leaves out the defect's formation. The migration dipole is the saddle's less the mean over the lowest form's orientations, and a positive migration volume means that pressure raises the barrier. Under biaxial strain the crystal is a film on the named plane with a free face, and under uniaxial stress a bar along the named direction with free sides, both by linear elasticity. Slopes are for the printed orientation under each equivalent plane or direction. The series takes at each sign the one that lowers the energy most, as if the defect could turn, and does so for the form and the saddle separately, so it gives the easiest copy of this hop, which needn't be enough for long-range travel. The barrier's slopes hold only while a strain splits the lowest form's orientations by less than kT.", "notes": [], "host_crystal": {"space_group": "Fm-3m", "a_b_c_Å": {"PBEsol": [4.015, 4.015, 4.015], "r²SCAN": [3.994, 3.994, 3.994], "RPBE": [4.065, 4.065, 4.065]}, "volume_per_atom_Å3": {"PBEsol": 16.18, "r²SCAN": 15.93, "RPBE": 16.8}, "bulk_modulus_GPa": {"PBEsol": 82, "r²SCAN": 92, "RPBE": 76}, "elastic_constants_in_PBEsol_GPa": {"C11": 118, "C12": 64, "C44": 36}}, "saddle": {"structure_in_PBEsol": {"point_group_within_0.04_Å": "mmm", "in_words": "One Al lies between the sites, with 4 Al at 2.60 Å. A second has the same distances.", "nearest_atoms_Å": ["Al 0.00 0.00 0.00", "Al 1.04 -1.04 2.15", "Al -1.04 1.04 2.15", "Al 1.04 -1.04 -2.15", "Al -1.04 1.04 -2.15", "Al -2.92 0.95 0.00", "Al -0.95 2.92 0.00", "Al 2.92 -0.95 0.00", "Al 0.95 -2.92 0.00", "Al 2.97 2.97 0.00", "Al -2.97 -2.97 0.00", "Al -2.97 -1.00 1.99", "Al 1.00 2.97 1.99", "Al 2.97 1.00 1.99", "Al -1.00 -2.97 1.99", "Al -2.97 -1.00 -1.99", "Al 1.00 2.97 -1.99", "Al 2.97 1.00 -1.99", "Al -1.00 -2.97 -1.99"]}, "Bader_charges_and_volumes_in_PBEsol": "Al -0.16 e and 20.1 Å³"}, "hop": {"largest_moves_between_its_ends": "Al by (-2.0, -2.0, 0.0) Å", "barrier_eV": {"PBEsol": 0.63, "r²SCAN": 0.78, "RPBE": 0.6}, "migration_dipole_eV": {"PBEsol": [0.2, 0.2, 4.6, 0.0, 0.0, -0.3], "r²SCAN": [0.4, 0.4, 5.6, 0.0, 0.0, 0.1], "RPBE": [0.3, 0.3, 4.3, 0.0, 0.0, -0.2]}, "migration_volume_Å3": {"PBEsol": 3.3, "r²SCAN": 3.7, "RPBE": 3.5}, "slopes_of_the_barrier": {"meV_per_%_of_biaxial_strain": {"(1 1 1), (1 1 -1)": {"PBEsol": -22, "r²SCAN": -24, "RPBE": -20}, "(1 -1 -1), (1 -1 1)": {"PBEsol": -15, "r²SCAN": -27, "RPBE": -15}}, "meV_per_%_of_strain_under_uniaxial_stress": {"[1 0 0], [0 1 0]": {"PBEsol": 15, "r²SCAN": 16, "RPBE": 13}, "[0 0 1]": {"PBEsol": -44, "r²SCAN": -53, "RPBE": -40}}}, "classical_rates_with_an_assumed_prefactor_of_1e13_per_s": {"at_400_°C": {"log10_of_hops_per_s": {"PBEsol": 8.3, "r²SCAN": 7.2, "RPBE": 8.5}, "factor_at_1_GPa_of_pressure": {"PBEsol": 0.7, "r²SCAN": 0.67, "RPBE": 0.69}, "range_of_the_methods_in_decades": 1.3}}}, "agreement_of_the_methods": "Each of the defect's volumes and slopes has 3 methods. Of the 7 that aren't close to zero, they agree on every sign, and their range is a median 17% of the largest size.", "series_in_PBEsol": {"hydrostatic_pressure": {"volume_change_%": [-1.5, 0.0, 1.5], "pressure_GPa": [1.28, 0.0, -1.19], "saddle": {"mean_distance_from_an_empty_site_of_Al_to_its_neighbours_less_any_that_has_left_its_site_Å": [2.832, 2.846, 2.86]}, "barrier_eV": [0.651, 0.625, 0.601]}, "biaxial_strain_on_(1 1 1)_unless_another_is_named": {"strain_%": [-2.0, -1.0, 0.0, 1.0, 2.0], "stress_GPa": [-3.16, -1.48, 0.0, 1.28, 2.36], "volume_change_per_unit_strain": 1.12, "saddle": {"plane": ["(1 -1 -1)", "(1 -1 -1)", null, "(1 1 1)", "(1 1 1)"], "mean_distance_from_an_empty_site_of_Al_to_its_neighbours_less_any_that_has_left_its_site_Å": [2.826, 2.836, 2.846, 2.858, 2.872]}, "barrier_eV": [0.656, 0.641, 0.625, 0.6, 0.568]}, "uniaxial_stress_along_[1 0 0]_unless_another_is_named": {"strain_%": [-1.0, 0.0, 1.0], "stress_GPa": [-0.74, 0.0, 0.73], "volume_change_per_unit_strain": 0.3, "saddle": {"direction": ["[1 0 0]", null, "[0 0 1]"], "mean_distance_from_an_empty_site_of_Al_to_its_neighbours_less_any_that_has_left_its_site_Å": [2.842, 2.846, 2.848]}, "barrier_eV": [0.61, 0.625, 0.582]}}, "run_times": ["PBEsol relaxation and search for lower states of the perfect supercell, in the DFT code (108 atoms): 37 s on 16 vCPUs (AMD EPYC).", "PBEsol relaxation and search for lower states, in the DFT code (107 atoms): 47 s on 16 vCPUs (AMD EPYC).", "PBEsol relaxations and searches for lower states under strain of the perfect supercell, in the DFT code, 5 runs (108 atoms): 57 to 175 s each on 16 vCPUs (AMD EPYC).", "PBEsol relaxations and searches for lower states under strain, in the DFT code, 3 runs (107 atoms): 92 to 307 s each on 16 vCPUs (AMD EPYC).", "PBEsol saddle search, in the DFT code (107 atoms): 113 s on 16 vCPUs (AMD EPYC).", "PBEsol saddle search and search for lower states, in the DFT code (107 atoms): 115 s on 16 vCPUs (AMD EPYC).", "PBEsol saddle searches and searches for lower states under strain, in the DFT code, 3 runs (107 atoms): 241 to 722 s each on 16 vCPUs (AMD EPYC).", "r²SCAN relaxation and search for lower states of the perfect supercell, in the DFT code (108 atoms): 38 s on 16 vCPUs (AMD EPYC).", "r²SCAN relaxation and search for lower states, in the DFT code (107 atoms): 72 s on 16 vCPUs (AMD EPYC).", "r²SCAN saddle search and search for lower states, in the DFT code (107 atoms): 177 s on 16 vCPUs (AMD EPYC).", "RPBE relaxation and search for lower states of the perfect supercell, in the DFT code (108 atoms): 37 s on 16 vCPUs (AMD EPYC).", "RPBE relaxation and search for lower states, in the DFT code (107 atoms): 47 s on 16 vCPUs (AMD EPYC).", "RPBE saddle search and search for lower states, in the DFT code (107 atoms): 149 s on 16 vCPUs (AMD EPYC)."]}